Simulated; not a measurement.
{"formula": "Ba3MgSb2O9", "space_group": "P6_3/mmc", "property": "point defect", "of": {"defect": "Ni on Mg's site"}, "method": {"name": "r²SCAN supercell at one k-point, searched from several starting structures in PBEsol, relaxed in VASP, given its energies by single points in our DFT code, corrected for its size, and set against HSE06's band edges", "program": "VASP 6.6.1 for the supercells' structures, with our DFT code for their energies, our DFT code for the band edges and the permittivity, our DFT code for the search for higher spins, and pydefect 0.10.1 for the correction", "known_error": "Twenty-nine levels of Ti to Cu, nearly all in tetrahedral semiconductors, were 0.2 eV from measured ones on average, but both in gaps of over 3.5 eV were 0.8 too high; formation energies were 0.5 eV off for Schottky and Frenkel pairs, nearly all in halides, and a like calculation of neutral oxygen vacancies was 0.8 eV off. All those tests but the oxygen vacancies' had VASP's energies for the supercells, and not our DFT code's. For those energies the cells weren't relaxed again in our DFT code, which would usually change the energies only slightly. A capture's relaxation and emission peak are more sensitive to that."}, "notes": ["Charges from +2 to −4 were calculated, in a supercell of 90 atoms whose images lie 10.1 Å apart. There, at one mean-value k-point, away from Γ, VASP relaxed 34 defect structures with PBEsol, and then, with r²SCAN, the best at each charge that the defect held. A relaxation stops, often at its first step in the second functional, once it is predicted to gain under 4 meV more in the first or 8 meV in the second, and that gain is counted. One that runs out of steps may have up to 50 meV left. The size correction (after Kumagai and Oba) uses a static permittivity of 16 to 20 by axis.", "The remaining notes are on the crystal's structure and ground state.", "The gap in r²SCAN is typically 20 to 30% too narrow, by our tests."], "caution": "Some of these results are doubtful; see the notes after them.", "structure": {"cell": {"a": 5.859, "c": 14.459}, "sites": [["Ba", "2b", 0, 0, 0.25], ["Ba", "4f", "1/3", "2/3", 0.0891], ["Mg", "2a", 0, 0, 0], ["Sb", "4f", "1/3", "2/3", 0.6512], ["O", "6h", 0.5185, 0.037, 0.25], ["O", "12k", 0.1692, 0.3384, 0.5837]], "relaxed_in": "r²SCAN", "starting_structure": "a measured one from the Crystallography Open Database"}, "values": {"host_band_gap_eV": 4.82, "stable_charges": null, "transition_levels": [{"charges": "+2/+1", "above_valence_band_eV": null, "below_conduction_band_eV": null}, {"charges": "+1/0", "above_valence_band_eV": 0.93, "below_conduction_band_eV": 3.89}, {"charges": "0/-2", "above_valence_band_eV": 4.42, "below_conduction_band_eV": 0.4}], "formation_energy_with_fermi_level_at_valence_band_top_eV": {"+2": null, "+1": -0.93, "0": 0.0, "-1": 4.79, "-2": 8.84}, "formation_energy_with_fermi_level_in_mid_gap_eV": 0.0, "growth_for_these_energies": {"favours_the_defect": "most", "chemical_potentials_from_elements_at_0_K_eV": {"Ni": -1.52, "Mg": -5.7}, "in_equilibrium_with": ["solid Ba₃NiSb₂O₉ from the Materials Project"]}, "unpaired_electrons": {"+2": 0, "+1": null, "0": 2, "-2": 2}, "capture_of_a_carrier": {"charge_before": 1, "captures": "electron", "zero_phonon_line_eV": 3.89, "relaxation_energy_eV": 0.6, "mean_phonon_energy_meV": 77, "huang_rhys_factor": 7.8, "classical_barrier_to_nonradiative_capture_eV": 4.45, "emission_peak_if_radiative_eV": 3.28, "emission_width_at_300_K_eV": 0.54}}, "ground_state": {"method": "r²SCAN", "program": "our DFT code", "energy_above_hull_meV_per_atom": 0, "magnetic_order": "none"}, "notes_on_the_results": {"notes": ["Aligned by the mean electrostatic potential, HSE06's valence-band top lies 0.83 eV below r²SCAN's, and its conduction-band bottom 0.29 eV above r²SCAN's, whose gap is 3.70 eV with the supercell's settings. These values leave out spin–orbit coupling, which hardly changes the ground state's gap. Unless it is said below, a deep level stays put while those edges move, so its depth changes by that edge's shift.", "The formation energies and levels are from single points in our DFT code with r²SCAN, at the same k-point, on the structures that VASP relaxed: the perfect cell's and the defect's at charges of +2, +1, 0, −1, −2, −3 and −4. The elements' energies are our DFT code's too, as the chemical potentials are. The structures, the spins, the orbitals that decide which states count and the relaxation that follows a capture are VASP's. So are r²SCAN's own gap and band edges above, and the energy by which the perfect crystal traps a carrier, which therefore compares only roughly with the energies here.", "The level (0/−2) takes more than one electron at once (negative U), and there the charge −1 lies 0.37 eV higher.", "At a charge of 0, with two unpaired electrons and 85% of the atoms' spin on one Ni, it has 6 O at 2.09 Å, where Mg had 6 O at 2.10 Å. At a charge of +1, with three unpaired electrons and 68% of the atoms' spin on one Ni, it has 6 O at 2.05 Å, where Mg had 6 O at 2.10 Å. At a charge of +2, it has 6 O at 1.97 Å, where Mg had 6 O at 2.10 Å. At a charge of −2, with two unpaired electrons and 82% of the atoms' spin on one Ni, it has 6 O at 1.94 to 2.12 Å, where Mg had 6 O at 2.10 Å. At a charge of −4, with two unpaired electrons and 79% of the atoms' spin on one Ni, it has 6 O at 1.96 to 2.12 Å, where Mg had 6 O at 2.10 Å.", "Where a closed shell's last filled and first empty orbitals lay close in energy and were at least partly localised, our DFT code relaxed it in r²SCAN both without spin and as a triplet. For the charge of −2, where they lay 0.41 eV apart, the triplet was then relaxed in VASP too, and there it lies 1.31 eV lower than the closed shell, and so takes its place. No state with opposed spins and no net moment was sought.", "At a charge of +1 the defect can capture an electron from the conduction-band bottom, which frees 3.89 eV. The atoms then move, by 1.8 amu^½ Å in mass-weighted distance, and give 0.60 eV to phonons, so the emission peaks at 3.28 eV. Of that relaxation, 0.31 eV is the correction for the cell's size, mostly for the ions' polarisation beyond it. The motion and its forces are only those within the cell. By the forces that set off that motion, the phonons' mean energy is 77 meV, and so the Huang–Rhys factor is 7.8. That makes the band 0.51 eV wide at half its height in the cold, and 0.54 eV at 300 K. The two states' parabolas cross 4.5 eV up, which is the classical barrier to capture without light. Any error in HSE06's gap passes into these energies. Stiff modes rule the phonons' mean energy, so the Huang–Rhys factor is a lower bound. This isn't the light of a transition within Ni's own d or f shells, which wasn't calculated. The electron is taken from its band's edge, though by this method it first traps itself in this crystal, by 0.42 eV, which would lower the zero-phonon line by as much. In our tests in GaN, this method's emission peaks were 0.15 to 0.9 eV too low.", "At a charge of +2 at least one starting structure didn't settle, or rearranged the whole cell, and is left out. Where Ni has a partly filled d or f shell, its levels are less sure, since r²SCAN misplaces such a shell. The spin isn't settled, since with one unpaired electron the charge of +1 lies only about 0.04 eV higher than with three.", "This method gives each carrier all of its band edge's move from r²SCAN to HSE06, or none of it, though a carrier may really take a part. Carriers that several atoms near the defect share are given none, which may leave the calculated state too low at a charge of +2 and +1. So the energy at a charge of +2 turns on that, and isn't settled. That leaves the list of stable charges and the level (+2/+1) unsettled.", "At a charge of −4, but for the move of the conduction-band bottom to HSE06's, electrons are bound hardly more deeply than in the perfect crystal, if at all, and may lie on the host. So that charge isn't counted. Whether a charge more negative than −2 is stable isn't known, since that turns on an energy that this method can't give.", "These numbers aren't settled, and are only for information. The charges that came out stable are +2, +1, 0, −2 and −4.", "O₂ is taken as no richer than at 1000 K and 1 bar, and all else is at 0 K. With the Fermi level less than 0.93 eV above the valence-band top, or near enough to the conduction-band bottom, its energy may be below zero, and if so it would form until it had pushed the Fermi level back.", "By this method, the last electron at a charge of −2 is bound hardly more deeply, if at all, than one that traps itself in the perfect crystal, which gains 0.42 eV with its self-interaction avoided. So it may belong or pass to the host, and that charge may not be stable. By this method, the last hole at a charge of +2 is bound hardly more deeply, if at all, than one that traps itself in the perfect crystal, which gains 0.45 eV with its self-interaction avoided. So it may belong or pass to the host, and that charge may not be stable. An electron that might trap itself beside it wasn't sought. Only the nearest neighbours are listed, so longer bonds may be left out. HSE06 often makes so wide a gap too narrow, by a few tenths of an eV or, in the widest, by over 2 eV, so levels may lie further from one edge or both than is given, and one just inside the true gap may be missed. The edges' error also passes into the formation energies of charged states, and of those with a shallow or localised carrier.", "At one or more charges, the potentials at the distant atoms, on which the correction for the supercell's size is aligned, disagree among themselves. So that correction is unusually uncertain there, and the values that it's likeliest to spoil aren't given."]}, "run_times": {"this_property": ["Our DFT code, HSE06 single point with band energies (30 atoms, 32 k-points, bands at 1 k-point): 1.9 min on 16 vCPUs (AMD EPYC).", "Our DFT code, r²SCAN single point with band energies (30 atoms, 50 k-points, bands at 4 k-points): 24 s on 4 vCPUs (AMD EPYC).", "Our DFT code, r²SCAN DFPT Γ-point phonons, permittivity and Born charges with their ground state (30 atoms, 32 k-points, further k-points of its own for the field's response): 2.5 min on 16 vCPUs (Intel Xeon).", "pydefect, finite-size charge corrections, 39 runs: 2 to 5 s each on 4 vCPUs, summing to 1.7 min.", "Our DFT code, r²SCAN relaxation of a supercell's atoms, to compare its spins, 2 runs (90 atoms, 1 k-point): 2.0 min (3 steps) and 44 min (spin-polarised, 15 steps) on 4 vCPUs (Intel Xeon).", "Our DFT code, r²SCAN single point, 8 runs (90 atoms, 1 k-point): from 45 s to 4.8 min (spin-polarised, charged cell) on 4 vCPUs (Intel Xeon), summing to 20 min.", "Its runs, timed or not, include those on the perfect crystal, and any on an element, but not those behind its hull of competing phases."]}}